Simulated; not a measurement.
{"case": "Ga in place of Si at the interface of SiO₂ on Si(001), abrupt model", "method": "The results below are calculated by density functional theory, and not measured. Each follows the name of its functional. The learned potential PET-MAD relaxed 286 starting structures. From its lowest and displacements of the best, r²SCAN in our DFT code (PAW, 500 eV, Gaussian smearing of 0.1 eV) relaxed 32 to 0.02 eV/Å on a shifted 3×3 k-mesh, and gave the listed sites' values on 6×6. The slab has a dipole correction. Its two ends are held, at the distance that PET-MAD's relaxation or else the clean cell gave, unless r²SCAN's stress across it was over 0.3 GPa and so reset that. HSE06, also in our DFT code, ran on the whole cell at r²SCAN's structures. Its value is its difference from r²SCAN on 3×3, added to r²SCAN's. Taking that on 2×2 instead moves the energies and shifts that are given by up to 0.03 eV. For 1 of HSE06's sites our DFT code warned that a state with a gap or unpaired electrons might lie lower, which wasn't pursued. For the lower density, only each region's lowest site, and any undistorted rival of a distorted one, were relaxed again by r²SCAN in a wider cell, with spin where they had it and values on 2×2. The meshes leave a change of under about 0.03 eV between the densities unresolved. A site has spin only where a moment is given. Nothing has spin–orbit coupling.", "check_against_measurements": "This method failed its check against measurements: at Si/SiO₂, r²SCAN missed six segregation energies from silicon's interior by 0.46 eV (root mean square), binding all five donors and acceptors 0.4 to 0.5 eV too weakly, and HSE06 did no better. Four energies that involve the oxide's interior put the dopant 2.5 to 4.6 eV too high there, and five potential steps missed measured changes in the band offset, mostly at unknown densities of dopant, by 1.06 eV, against 0.64 eV for guessing no change. No measurement tested the offsets themselves, which site is lowest, or any interface but SiO₂ on Si and on SiC.", "numerical_checks": "In 13 cases at insulators, r²SCAN single points in VASP came within 0.06 eV of our DFT code's for one segregation energy each and any shift, and a finer k-mesh moved those by up to 0.03 eV. A longer search found one lower site for that energy, of N by 0.18 eV, and a form of Se in Si that only a dense sheet can take.", "limits": "This is one ordered interface at 0 K, with one dopant atom in each cell. It has no steps, dislocations, vacancies, clusters or second phases, which can dominate a real sample, and nothing tests whether so much of the dopant would dissolve.", "interface": "Calculated figures here are r²SCAN's, unless another method is named. The slab has 29 Å of Si(001), at r²SCAN's lattice constant (a = 5.444 Å), under 15 Å of SiO₂. The oxide is one small network of SiO₄ tetrahedra, of about 2.2 g/cm³ on average, which stands in for the glass but repeats with the cell. The middle of its widest cage is about 2.9 Å from the nearest atom. No bond dangles, and hydrogen closes both outer faces. The cell has four Si atoms that bond both to O and to the semiconductor, with which they are counted. They lie in one plane, and each has two O neighbours. Two O atoms each bridge two of them. It is from 288 networks that were annealed by switching bonds under a model of springs. Of the denser ones with this bonding, the learned potential PET-MAD picked and annealed four of low energy, and r²SCAN's energies chose among those. A real interface has many local structures, and this is only one. It was relaxed in r²SCAN with its top free, and its outer atoms at both ends are held from then on. Two dozen coolings of 3 ps with PET-MAD, which began at 700 to 1900 K, reached no lower structure (by more than 0.015 eV, once r²SCAN had relaxed the nearest).", "definitions": "The segregation energy is that of the cell with Ga on the lowest site found at the interface, less that with it on the lowest found in one side's interior, both in place of Si. It is negative where the dopant prefers the interface, which reaches from about 3.9 Å under the boundary to 4.3 Å over it. The boundary is the height at which Si, below, meets SiO₂. The energies in sites count from that lowest site at the interface. Every cell is neutral and has one dopant, so in an interior too the dopants form a sheet. Its carriers can pass to the other side, 1 to 2 nm away, so that reference isn't a bulk crystal's at a set Fermi level. The shift, or potential step, is the rise that the dopant gives to the bands of SiO₂ against those of Si, from the electrostatic potential at each side's deep atoms. Ga was also tried in place of O or as an interstitial, with DFT only where the potential put that near the lowest. Sites that replace different atoms are compared at the chemical potentials that the crystals Si and SiO₂ set, which is the oxygen-poor limit, with silica or germania in the quartz form.", "warnings": ["Some of these results are doubtful; see the notes after them."], "dopant_density_in_1e14_per_cm2": 1.69, "segregation_energy_eV": {"from the interior of Si": {"r2SCAN": -0.08, "HSE06": -0.1}, "from the interior of SiO₂": {"r2SCAN": null, "HSE06": null}}, "potential_step_eV": {"r2SCAN": 0.29, "HSE06": 0.26}, "lowest_site_at_the_interface": {"relaxed_in": "r2SCAN", "place": "the third atomic layer of Si", "sort": "in place of Si", "height_over_the_boundary_A": -3.1, "neighbours": "4 Si at 2.37 to 2.43 Å", "replaces_atom": 11}, "partition_energy_eV": {"inside SiO₂ less inside Si": {"r2SCAN": null, "HSE06": null}}, "at_a_lower_density_in_r2SCAN": {"dopant_density_in_1e14_per_cm2": 0.42, "segregation_energy_eV": {"from the interior of Si": -0.09, "from the interior of SiO₂": null}, "potential_step_eV": 0.14, "neighbours_at_the_interface": "4 Si at 2.38 to 2.41 Å"}, "sites": [{"relaxed_in": "r2SCAN", "place": "the interior of Si", "sort": "in place of Si", "height_over_the_boundary_A": -12.7, "neighbours": "4 Si at 2.38 Å", "replaces_atom": 40, "counts_as_the_interface": false, "energy_eV": {"r2SCAN": 0.08, "HSE06": 0.1}}, {"relaxed_in": "r2SCAN", "place": "the sixth atomic layer of Si", "sort": "in place of Si", "height_over_the_boundary_A": -7.3, "neighbours": "4 Si at 2.37 to 2.39 Å", "replaces_atom": 21, "counts_as_the_interface": false, "energy_eV": {"r2SCAN": 0.04}}, {"relaxed_in": "r2SCAN", "place": "the third atomic layer of Si", "sort": "in place of Si", "height_over_the_boundary_A": -3.1, "neighbours": "4 Si at 2.37 to 2.43 Å", "replaces_atom": 11, "counts_as_the_interface": true, "energy_eV": {"r2SCAN": 0.0, "HSE06": 0.0}, "potential_step_eV": {"r2SCAN": 0.29, "HSE06": 0.26}}, {"relaxed_in": "r2SCAN", "place": "the second atomic layer of Si", "sort": "in place of Si", "height_over_the_boundary_A": -1.8, "neighbours": "4 Si at 2.37 to 2.42 Å", "replaces_atom": 7, "counts_as_the_interface": true, "energy_eV": {"r2SCAN": 0.07}, "potential_step_eV": {"r2SCAN": 0.11}}, {"relaxed_in": "r2SCAN", "place": "the second atomic layer of Si", "sort": "in place of Si", "height_over_the_boundary_A": -1.8, "neighbours": "4 Si at 2.38 to 2.43 Å", "replaces_atom": 8, "counts_as_the_interface": true, "energy_eV": {"r2SCAN": 0.02, "HSE06": 0.01}, "potential_step_eV": {"r2SCAN": 0.14, "HSE06": 0.08}}, {"relaxed_in": "r2SCAN", "place": "the first atomic layer of Si", "sort": "in place of Si", "height_over_the_boundary_A": -0.4, "neighbours": "2 O at 1.81 to 1.83 Å and 2 Si at 2.46 to 2.48 Å", "replaces_atom": 2, "counts_as_the_interface": true, "energy_eV": {"r2SCAN": 0.87}, "potential_step_eV": {"r2SCAN": 0.92}}, {"relaxed_in": "r2SCAN", "place": "the interior of SiO₂", "sort": "in place of Si", "height_over_the_boundary_A": 6.7, "neighbours": "4 O at 1.78 to 1.83 Å", "replaces_atom": 97, "moment_muB": {"r2SCAN": 0.5}, "counts_as_the_interface": false, "energy_eV": {"r2SCAN": 4.61}, "raises_the_upper_ends_levels_against_the_lowers_by_eV": {"r2SCAN": 2.84}}, {"relaxed_in": "r2SCAN", "place": "the interior of SiO₂", "sort": "in place of Si", "height_over_the_boundary_A": 9.0, "neighbours": "4 O at 1.80 to 1.83 Å", "replaces_atom": 107, "moment_muB": {"r2SCAN": 0.6}, "counts_as_the_interface": false, "energy_eV": {"r2SCAN": 4.69}, "raises_the_upper_ends_levels_against_the_lowers_by_eV": {"r2SCAN": 2.73}}, {"relaxed_in": "r2SCAN", "place": "the interior of SiO₂", "sort": "as an interstitial", "height_over_the_boundary_A": 9.4, "neighbours": "5 O at 2.61 to 3.08 Å", "largest_move_of_another_atom_A": 0.7, "moment_muB": {"r2SCAN": 0.8}, "counts_as_the_interface": false, "energy_eV": {"r2SCAN": 1.99}, "raises_the_upper_ends_levels_against_the_lowers_by_eV": {"r2SCAN": -1.85}}], "change_in_an_electrons_potential_energy": {"about": "In r²SCAN, with the dopant on that lowest site: the median over the other atoms in slices of 4 Å, against the deep atoms of Si.", "height_over_the_boundary_A": [-29, -26, -22, -18, -14, -10, -6, -1, 3, 7, 10, 14], "eV": [-0.01, -0.01, 0.0, 0.01, 0.03, 0.08, 0.22, 0.26, 0.29, 0.29, 0.29, 0.29]}, "why_null": ["For r²SCAN's segregation energy from SiO₂, HSE06's segregation energy from SiO₂, r²SCAN's partition energy, HSE06's partition energy and the lower density's energy from SiO₂: inside SiO₂ the dopant trades charge with Si, so that its energy there is largely that of charging the slab, and depends on its depth."], "structures": {"about": "Cartesian positions in Å, both relaxed in r²SCAN. The doped one has the lowest site at the interface, and began from PET-MAD's relaxed structure. Atoms count from 1.", "cell": [[7.6995, 0.0, 0.0], [0.0, 7.6995, 0.0], [0.0, 0.0, 59.0747]], "boundary_z": 36.48, "held_atoms": [81, 82, 83, 84, 85, 86, 87, 88, 89, 90, 91, 92, 93, 94, 95, 96, 103, 106, 109, 113, 117, 118, 119, 120, 122, 126, 132, 148, 150, 155], "clean": ["Si 3.843 2.349 35.931", "Si 3.910 5.507 36.017", "Si 7.666 1.525 35.892", "Si 0.000 6.081 36.007", "Si 5.747 1.912 34.605", "Si 5.798 5.778 34.652", "Si 1.916 1.953 34.639", "Si 1.952 5.795 34.719", "Si 5.817 3.858 33.279", "Si 5.726 7.686 33.264", "Si 1.970 0.003 33.310", "Si 1.887 3.890 33.304", "Si 3.845 3.860 31.965", "Si 3.836 7.684 31.887", "Si 0.009 0.011 31.967", "Si 0.009 3.881 31.897", "Si 3.846 1.942 30.580", "Si 3.842 5.756 30.556", "Si 0.011 1.927 30.582", "Si 0.001 5.809 30.562", "Si 5.778 1.935 29.223", "Si 5.774 5.785 29.205", "Si 1.927 1.933 29.210", "Si 1.921 5.780 29.196", "Si 5.781 3.855 27.851", "Si 5.770 0.014 27.851", "Si 1.930 0.010 27.845", "Si 1.918 3.853 27.842", "Si 3.852 3.856 26.491", "Si 3.852 0.011 26.482", "Si 7.698 0.009 26.491", "Si 7.697 3.853 26.480", "Si 3.851 1.935 25.123", "Si 3.852 5.781 25.127", "Si 7.698 1.928 25.121", "Si 7.698 5.783 25.127", "Si 5.774 1.931 23.760", "Si 5.775 5.781 23.764", "Si 1.925 1.932 23.763", "Si 1.925 5.781 23.766", "Si 5.775 3.856 22.401", "Si 5.774 0.005 22.401", "Si 1.926 0.005 22.403", "Si 1.924 3.857 22.403", "Si 3.849 3.856 21.041", "Si 3.849 0.005 21.039", "Si 0.000 0.005 21.041", "Si 0.000 3.856 21.040", "Si 3.850 1.930 19.680", "Si 3.849 5.779 19.678", "Si 0.000 1.930 19.680", "Si 0.000 5.780 19.679", "Si 5.775 1.929 18.319", "Si 5.775 5.779 18.318", "Si 1.925 1.929 18.318", "Si 1.925 5.779 18.317", "Si 5.775 3.854 16.957", "Si 5.775 0.004 16.957", "Si 1.925 0.004 16.957", "Si 1.925 3.854 16.956", "Si 3.850 3.853 15.596", "Si 3.850 0.003 15.595", "Si 0.000 0.003 15.596", "Si 0.000 3.853 15.595", "Si 3.850 1.928 14.234", "Si 3.850 5.777 14.235", "Si 0.000 1.928 14.234", "Si 0.000 5.778 14.234", "Si 5.775 1.927 12.873", "Si 5.775 5.777 12.874", "Si 1.925 1.927 12.873", "Si 1.925 5.777 12.874", "Si 5.775 3.852 11.513", "Si 5.775 0.002 11.513", "Si 1.925 0.002 11.513", "Si 1.925 3.852 11.513", "Si 3.850 3.850 10.153", "Si 3.850 0.000 10.153", "Si 7.700 0.000 10.153", "Si 7.700 3.850 10.153", "Si 3.850 1.925 8.796", "Si 3.850 5.775 8.796", "Si 0.000 1.925 8.796", "Si 0.000 5.775 8.796", "Si 5.775 1.925 7.435", "Si 5.775 5.775 7.435", "Si 1.925 1.925 7.435", "Si 1.925 5.775 7.435", "H 5.775 0.771 6.500", "H 5.775 3.079 6.500", "H 5.775 6.929 6.500", "H 5.775 4.621 6.500", "H 1.925 3.079 6.500", "H 1.925 0.771 6.500", "H 1.925 4.621 6.500", "H 1.925 6.929 6.500", "Si 2.503 0.457 43.244", "Si 2.191 3.413 42.902", "Si 4.037 0.150 38.207", "Si 5.508 4.362 40.157", "Si 4.369 4.125 49.252", "Si 5.080 4.545 43.106", "Si 2.013 3.015 51.055", "Si 2.470 4.147 39.978", "Si 6.377 7.444 40.085", "Si 1.561 7.623 50.669", "Si 7.018 1.248 45.543", "Si 1.193 6.640 45.684", "Si 6.255 0.644 50.595", "Si 7.571 4.039 44.654", "Si 5.582 0.017 43.004", "Si 5.006 1.425 47.889", "Si 6.701 3.592 51.201", "Si 0.070 3.739 38.158", "Si 3.050 6.673 48.126", "Si 1.749 7.223 40.291", "H 6.533 4.315 52.465", "H 2.274 3.100 52.499", "H 2.160 6.969 51.837", "H 5.153 7.504 51.079", "O 2.300 6.230 46.774", "O 3.147 3.852 50.273", "O 1.985 6.841 49.324", "O 1.953 0.068 41.785", "O 5.694 1.403 46.439", "O 6.261 2.039 51.434", "O 0.322 0.186 46.231", "O 2.261 3.235 41.296", "O 6.003 3.924 44.262", "O 5.458 6.111 43.092", "O 6.636 3.599 39.301", "O 7.649 7.562 50.820", "O 7.560 2.498 37.176", "O 2.856 0.152 39.306", "O 0.103 2.668 45.480", "O 6.081 0.992 49.020", "O 3.902 3.915 36.449", "O 7.693 7.671 36.447", "O 3.782 0.385 47.885", "O 0.258 7.572 39.765", "O 0.201 5.372 45.500", "O 6.602 0.662 44.080", "O 5.896 5.915 40.153", "O 3.508 4.247 43.390", "O 1.961 5.629 40.343", "O 6.090 0.429 41.524", "O 5.486 3.861 41.692", "O 0.554 3.650 50.724", "O 3.995 6.453 37.362", "O 2.066 1.465 50.578", "O 1.931 7.089 44.309", "O 3.784 1.404 37.243", "O 7.637 5.158 37.368", "O 4.124 5.525 48.493", "O 5.765 4.254 50.058", "O 0.829 4.162 43.343", "O 5.475 0.402 38.914", "O 4.458 2.914 48.187", "O 4.105 0.566 43.270", "O 1.557 3.595 38.774", "O 2.056 1.963 43.591", "O 4.027 4.136 39.540"], "doped": ["Si 3.859 2.370 35.923", "Si 3.927 5.505 36.011", "Si 7.685 1.534 35.876", "Si 0.014 6.074 35.987", "Si 5.758 1.911 34.548", "Si 5.805 5.794 34.598", "Si 1.942 1.980 34.617", "Si 1.971 5.781 34.708", "Si 5.821 3.866 33.236", "Si 5.734 7.692 33.207", "Ga 1.989 0.005 33.311", "Si 1.893 3.900 33.302", "Si 3.841 3.871 31.922", "Si 3.853 7.699 31.801", "Si 0.019 0.011 31.885", "Si 0.025 3.884 31.858", "Si 3.862 1.958 30.524", "Si 3.859 5.763 30.503", "Si 0.004 1.934 30.532", "Si -0.006 5.808 30.510", "Si 5.785 1.956 29.153", "Si 5.780 5.773 29.135", "Si 1.931 1.940 29.162", "Si 1.926 5.783 29.150", "Si 5.784 3.860 27.772", "Si 5.775 0.019 27.803", "Si 1.933 0.015 27.800", "Si 1.924 3.858 27.792", "Si 3.850 3.859 26.429", "Si 3.855 0.015 26.434", "Si 7.703 0.013 26.441", "Si 7.708 3.858 26.420", "Si 3.851 1.935 25.067", "Si 3.853 5.788 25.072", "Si 7.704 1.930 25.067", "Si 7.704 5.790 25.071", "Si 5.778 1.933 23.708", "Si 5.778 5.785 23.711", "Si 1.928 1.932 23.705", "Si 1.929 5.787 23.709", "Si 5.778 3.859 22.348", "Si 5.777 0.008 22.345", "Si 1.928 0.008 22.342", "Si 1.927 3.860 22.347", "Si 3.853 3.858 20.985", "Si 3.853 0.007 20.982", "Si 0.002 0.007 20.983", "Si 0.003 3.858 20.985", "Si 3.852 1.933 19.621", "Si 3.852 5.781 19.620", "Si 0.002 1.933 19.621", "Si 0.002 5.782 19.620", "Si 5.777 1.931 18.259", "Si 5.777 5.780 18.258", "Si 1.927 1.931 18.259", "Si 1.927 5.780 18.258", "Si 5.777 3.855 16.895", "Si 5.776 0.006 16.896", "Si 1.927 0.005 16.896", "Si 1.927 3.855 16.896", "Si 3.851 3.854 15.533", "Si 3.851 0.004 15.534", "Si 0.002 0.004 15.534", "Si 0.002 3.854 15.533", "Si 3.851 1.928 14.171", "Si 3.851 5.778 14.171", "Si 0.001 1.928 14.171", "Si 0.001 5.778 14.171", "Si 5.776 1.927 12.809", "Si 5.776 5.777 12.809", "Si 1.926 1.927 12.809", "Si 1.926 5.777 12.809", "Si 5.775 3.852 11.448", "Si 5.775 0.002 11.448", "Si 1.926 0.002 11.448", "Si 1.926 3.852 11.448", "Si 3.850 3.850 10.087", "Si 3.850 0.001 10.087", "Si 7.700 0.001 10.087", "Si 7.700 3.850 10.087", "Si 3.850 1.925 8.728", "Si 3.850 5.775 8.728", "Si 0.000 1.925 8.728", "Si 0.000 5.775 8.728", "Si 5.775 1.925 7.367", "Si 5.775 5.775 7.367", "Si 1.925 1.925 7.367", "Si 1.925 5.775 7.367", "H 5.775 0.771 6.432", "H 5.775 3.079 6.432", "H 5.775 6.929 6.432", "H 5.775 4.621 6.432", "H 1.925 3.079 6.432", "H 1.925 0.771 6.432", "H 1.925 4.621 6.432", "H 1.925 6.929 6.432", "Si 2.498 0.463 43.224", "Si 2.162 3.413 42.872", "Si 4.045 0.156 38.190", "Si 5.496 4.367 40.145", "Si 4.368 4.125 49.251", "Si 5.051 4.552 43.094", "Si 2.013 3.015 51.055", "Si 2.456 4.145 39.944", "Si 6.371 7.448 40.080", "Si 1.561 7.623 50.669", "Si 7.015 1.253 45.532", "Si 1.196 6.647 45.670", "Si 6.255 0.644 50.595", "Si 7.554 4.051 44.635", "Si 5.565 0.027 42.997", "Si 5.007 1.424 47.888", "Si 6.701 3.592 51.201", "Si 0.048 3.739 38.139", "Si 3.048 6.673 48.121", "Si 1.748 7.222 40.265", "H 6.533 4.315 52.465", "H 2.274 3.100 52.499", "H 2.160 6.969 51.837", "H 5.153 7.504 51.079", "O 2.297 6.234 46.767", "O 3.147 3.852 50.273", "O 1.985 6.843 49.322", "O 1.972 0.052 41.762", "O 5.696 1.403 46.438", "O 6.261 2.039 51.434", "O 0.330 0.197 46.213", "O 2.235 3.239 41.265", "O 5.983 3.946 44.253", "O 5.405 6.124 43.081", "O 6.635 3.604 39.304", "O 7.649 7.562 50.820", "O 7.514 2.489 37.169", "O 2.845 0.157 39.270", "O 0.088 2.680 45.459", "O 6.081 0.990 49.019", "O 4.005 3.920 36.458", "O 7.692 7.671 36.409", "O 3.783 0.383 47.882", "O 0.251 7.575 39.757", "O 0.200 5.381 45.480", "O 6.591 0.657 44.075", "O 5.879 5.921 40.139", "O 3.482 4.237 43.371", "O 1.952 5.628 40.302", "O 6.089 0.429 41.521", "O 5.468 3.871 41.683", "O 0.554 3.650 50.724", "O 4.025 6.459 37.347", "O 2.066 1.465 50.578", "O 1.939 7.092 44.294", "O 3.806 1.406 37.218", "O 7.594 5.159 37.352", "O 4.120 5.522 48.489", "O 5.765 4.254 50.058", "O 0.803 4.168 43.316", "O 5.472 0.417 38.915", "O 4.458 2.913 48.187", "O 4.098 0.608 43.261", "O 1.548 3.598 38.731", "O 2.015 1.960 43.555", "O 4.018 4.130 39.522"]}, "notes_on_the_results": {"warnings": ["In r²SCAN a site in the second atomic layer of Si is only 0.02 eV over the interface's lowest and gives a shift of +0.14 eV, so the shift hangs on which is taken.", "In r²SCAN a site in the second atomic layer of Si is only 0.07 eV over the interface's lowest and gives a shift of +0.11 eV, so the shift hangs on which is taken.", "The doped cell has a partly filled band. So its step includes the band bending in Si by any carriers that balance the dopant's charge, and isn't a change in the band offset."]}, "run_times": ["r²SCAN relaxation in our DFT code, 39 runs (162 to 163 atoms): 82 to 1,229 s each on 16 vCPUs (AMD EPYC).", "search of the dopant's sites with the learned potential PET-MAD (162 atoms): 481 s on 16 vCPUs (Intel Xeon).", "r²SCAN single point in our DFT code, 22 runs (2 to 162 atoms): 4 to 337 s each on 16 vCPUs (AMD EPYC).", "r²SCAN single point in our DFT code, 6 runs (162 to 648 atoms): 123 to 708 s each on 32 vCPUs (AMD EPYC).", "HSE06 single point in our DFT code, 4 runs (162 atoms): 147 to 182 s each on 32 vCPUs (AMD EPYC).", "HSE06 single point in our DFT code, 4 runs (162 atoms): 93 to 124 s each on 16 vCPUs (AMD EPYC).", "r²SCAN relaxation in our DFT code, 3 runs (648 atoms): 198 to 1,222 s each on 60 vCPUs (AMD EPYC, Intel Xeon).", "r²SCAN band edges of a bulk crystal in our DFT code, 2 runs (2 atoms): 4 to 5 s each on 16 vCPUs (AMD EPYC).", "HSE06 band edges of a bulk crystal in our DFT code (2 atoms): 6 s on 16 vCPUs (AMD EPYC)."]}